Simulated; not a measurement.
{"formula": "V6Si5", "space_group": "Ibam", "property": "phonon-limited electrical resistivity", "method": {"name": "An attempt at harmonic phonons and their coupling to the electrons by linear response in r²SCAN, without spin–orbit coupling, and then at the Boltzmann equation, whose result our own script scales to the converged plasma energy", "program": "dft", "known_error": "In our tests it gave 0.35 to 1.6 times the measured resistivities of 37 compounds, and typically 0.85 times."}, "notes": ["Spin fluctuations are left out, and if they are strong here they would add to the resistivity.", "The remaining notes are on the crystal's structure and ground state.", "r²SCAN can give a metal moments that are too large, or that the real one lacks, and can choose the wrong order."], "caution": "Some of these results are doubtful; see the notes after them.", "structure": {"cell": {"a": 7.46, "b": 15.864, "c": 4.806}, "sites": [["V", "8g", 0, 0.3107, 0.25], ["V", "8j", 0.116, 0.1429, 0], ["V", "8j", 0.2466, 0.4349, 0], ["Si", "4a", 0, 0, 0.25], ["Si", "8j", 0.0898, 0.5635, 0], ["Si", "8j", 0.2013, 0.7862, 0]], "relaxed_in": "r²SCAN", "starting_structure": "a measured one from the Crystallography Open Database"}, "values": {"resistivity_300K_microohm_cm": null}, "ground_state": {"method": "r²SCAN", "program": "dft", "energy_above_hull_meV_per_atom": 6, "magnetic_order": "ferrimagnetic"}, "notes_on_the_results": {"notes": ["No value is given. The ground state has moments, which a run in PBEsol didn't keep, and this calculation is of the crystal without them.", "The run's numbers follow all the same. They may be far off.", "The DFT code relaxed the crystal again in r²SCAN, where its volume is 0.6% smaller. Linear response gave its harmonic phonons and their coupling to the electrons, on a mesh that stands for a supercell 14 Å wide. The electrons' smearing of 0.4 eV, with which the phonons were calculated, can hide a weak charge-density wave. For the sums over the Fermi surface, the phonons and their coupling were interpolated onto a much denser mesh.", "By the Boltzmann equation, phonons give a perfect crystal 121 μΩ cm at 300 K, as the inverse of its mean conductivity. It is 118 along a, 238 along b and 82.6 along c.", "Carriers, in r²SCAN: a plasma energy of 2.23 eV, 0.80 states per eV per atom at the Fermi level, and a root mean square speed of 0.17 × 10⁶ m/s. The plasma energy is a root mean square over directions. It is 2.25 along a, 1.72 along b and 2.63 along c. The density of states is averaged over much less than 0.1 eV, and a mean over that range differs from it.", "Scattering: λ = 0.67, and λ_tr = 0.64 with each collision counted by how much it turns the current. Half of λ_tr comes from phonons under 22.8 meV. The lifetime, by Drude's formula, is 8.12 fs.", "In μΩ cm, the resistivity is 1207 λ_tr over the square of the plasma energy in eV, times 0.91 for how fully 300 K excites the phonons, and times 0.85 for the rest: the current favours the states that scatter least, and the bands change within kT of the Fermi level. With only the temperature and the phonons' excitation changed, as in Ziman's formula, it rises by 0.393% per K at 300 K, and falls to 12.5 μΩ cm at 77 K, where that formula errs high. Half of the resistivity at 77 K comes from phonons under 20.8 meV.", "The mean free path, weighted by the current, is 1.86 nm. That is so short that a real crystal's resistivity would begin to saturate, below this value. A square wire 8 nm wide along c, the best of three directions at right angles, would have 93.2 μΩ cm, if its walls scatter every electron diffusely. Wires in other directions may differ: in our two tests on cubic metals, they gave up to 7% more in NiAl, and about twice as much in ReO₃.", "By Drude's formula, the resistivity is scaled from the plasma energy on the Fermi surface's mesh to the converged one. The mean free path isn't scaled, and its change with the mesh isn't given. With an eighth of the points on the mesh for the Fermi surface, the resistivity comes out within 1%, and the wire's differs by under 1%. The density of states on the mesh for the Fermi surface is 9% above the converged one, so λ is probably about as much too high. The figure that is given for the states at the Fermi level is the converged one, and not the mesh's. There were 2 runs, in which the phonons' mesh, the k-points and the Fermi surface's mesh stood for supercells of the following widths. At 14, 29 and 86 Å, the Fermi surface wasn't well resolved, and λ was 0.67. The run at 14, 29 and 115 Å gave this result. The phonons' own mesh wasn't refined. The phonons were calculated directly at none of the wavevectors that would double the primitive cell, so an instability there could be missed."]}, "run_times": {"this_property": ["r²SCAN single point (22 atoms, 45 k-points): 12 s on 4 vCPUs (AMD EPYC).", "r²SCAN single point (22 atoms, 384 k-points): 14 s on 16 vCPUs (AMD EPYC).", "r²SCAN relaxation (22 atoms, 135 k-points, 5 steps): 15 s on 16 vCPUs (AMD EPYC).", "r²SCAN DFPT electron–phonon coupling with its ground state, Boltzmann resistivity and Eliashberg equations, 2 runs (22 atoms, 72 k-points, 9-point q-mesh): 2.3 h (1,944-point fine k- and q-mesh) and 3.5 h (4,608-point fine k- and q-mesh) on 60 vCPUs (Intel Xeon).", "Together these used 345 vCPU-hours."]}}